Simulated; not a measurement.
{"formula": "Tl3AsSe3", "space_group": "R3m", "property": "the band gap in the modified Becke–Johnson potential, a semilocal stand-in for a hybrid", "method": {"name": "the mBJ potential, starting from the crystal as relaxed in r²SCAN+rVV10", "program": "VASP 6.6.1", "run_in": "mBJ", "in_general": "Tran and Blaha's potential (2009) is made for gaps. It is self-consistent on the ground state's structure and magnetic order, without spin–orbit coupling. In our tests against measured gaps, it erred by 0.2 eV without bias for 29 common s–p semiconductors, where r²SCAN was 0.55 too low. mBJ averaged 0.7 too low for wide-gap insulators, 0.4 for empty d shells and 1.3 for copper(I). Open d shells can be far off. VASP gives the potential and its levels, and our own scripts find the band edges.", "caveats": ["The authors of mBJ fitted its two parameters to the measured band gaps of 23 solids, and this crystal may have been among them."]}, "structure": {"cell": {"a": 9.901, "c": 7.114}, "sites": [["Tl", "9b", 0.1288, 0.8712, 0], ["As", "3a", 0, 0, 0.5906], ["Se", "9b", 0.1257, 0.8743, 0.4428]], "relaxed_in": "r²SCAN+rVV10", "starting_structure": "a calculated one from the Materials Project"}, "values": {"band_gap_in_mBJ_in_eV": 1.03, "excess_of_the_least_direct_gap_over_the_band_gap_in_mBJ_in_eV": 0}, "notes_on_the_results": {"notes": ["Band gap in mBJ, by VASP, on the structure that r²SCAN+rVV10 gave: 1.03 eV, direct, at the zone-boundary point k = (0, 1, 0.5). Here k is in the reciprocal axes of the conventional cell.", "The potential's strength c, which follows from the cell's mean of |∇ρ|/ρ, is 1.24. Becke and Johnson's own potential has c = 1.", "Band gap in r²SCAN+rVV10 itself, by our DFT code in the ground state: 0.74 eV, direct, at the zone-boundary point k = (0, 1, 0.5)."]}, "run_times": {"this_calculation": ["VASP, mBJ ground state and band-edge search (7 atoms, 100 k-points): 93 s on 16 vCPUs (Intel Xeon)."]}}